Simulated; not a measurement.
{"material": "Cu(001) on ZrO₂(111) (baddeleyite structure)", "family": "metal films on oxides and halides", "design": {"metal": "Cu(001)", "substrate": "ZrO2(111)"}, "interface": "Cu(001) on ZrO₂(111) (baddeleyite structure)", "metal_structure": "fcc", "model": "A clean film on a clean face, at 0 K. It is strained to a common cell with at least six of its atoms to a layer, and never to a smaller one or a multiple of that, even where the two lattices match, so it usually meets the face at many different sites. The work of adhesion is the work to part them, or twice the metal's surface energy if that is less. The contact angle follows from it by the Young–Dupré equation.", "method": "r²SCAN+rVV10 with PAW at 450 eV, in the DFT code. The learned potential PET-MAD searched for the face's reconstruction and the film's placing, and DFT relaxed the lowest that it found, with the ceramic's lower half held and the film's outer layers rigid. There is no dipole correction. Each material's crystal and surface energy, and an insulator's band edges, were calculated once beforehand, and aren't among this design's timed runs.", "check_against_measurements": {"summary": "The work of adhesion was compared with published wetting, mostly read at second hand (Harding 1970, Ogino 1973, Li 1992, Gladkikh 2015, and others). Nearly all is of liquid drops, whose works were divided by 0.78, the median ratio of the liquids' measured tensions to the calculated surface energies. On 46 pairs, changes were 0.73 J/m² off, against 0.84 for predicting none, but changes of substrate alone were no better than predicting none, and Fe, Co and Ni on silica came out about 1 J/m² too low. So the least change is supported only for a change of metal. A single contact angle, fitted to all pairs, does better, at 0.60. Pairs that reacted in the laboratory were left out, though some are allowed here, such as Ti on MgO. The angle was not scored, and the height and the barrier are unchecked. Three pairs that were found later, on Y₂O₃ and BaTiO₃, were missed by 0.4 to 0.6 J/m², and leave those figures nearly as they are. Only 16 of the listed crystals were compared, so the rest are unchecked, as are films of Sb, Bi and compounds.", "properties": {"work of adhesion": {"bar": "missed, with an error in a change of 0.73 J/m² where at most 0.45 was allowed, and 73% of signs right where 80% were needed", "least_change_taken_as_resolved": "0.8 J/m²"}}, "failed": {"a work of adhesion's change between two substrates": "an error in a change of 0.68 J/m², against a bar of 0.45 and 0.60 for predicting no change"}}, "work_of_adhesion_J_per_m2": 1.09, "work_to_part_J_per_m2": 1.09, "work_to_part_before_sides_relax_J_per_m2": 1.28, "work_to_part_by_PET_MAD_J_per_m2": 0.76, "given_back_as_sides_relax_J_per_m2": {"film": 0.08, "ceramic": 0.11}, "contact_angle_degrees": 117, "metal_surface_energy_J_per_m2": 2.02, "ceramic_surface_energy_mean_of_both_faces_J_per_m2": 1.57, "first_layer_above_highest_ceramic_atom_angstrom": 1.82, "first_layer_to_nearest_ceramic_atom": {"Cu–O": {"least_angstrom": 1.92, "mean_angstrom": 2.53, "film_atoms": 8, "film_atoms_near_the_least": 4, "near_means_within_angstrom": 0.35}, "Cu–Zr": {"least_angstrom": 2.98, "mean_angstrom": 3.21, "film_atoms": 8, "film_atoms_near_the_least": 7, "near_means_within_angstrom": 0.35}}, "in_the_top_angstrom_of_a_cell_of_the_bare_face": "4 O and 1 Zr", "area_angstrom2": 49.4, "film_principal_strains": [0.0436, -0.0663], "angle_as_laid_between_film_shortest_in_plane_bond_and_face_shortest_repeat_degrees": 40.7, "k_mesh": [4, 4, 1], "electron_barrier_with_HSE06_edges_eV": 1.27, "ceramic_HSE06_gap_on_its_mesh_eV": 5.23, "barrier_range_over_the_middle_atoms_eV": 0.84, "barrier_definition": "The bulk's HSE06 conduction edge, lined up on the electrostatic potential at the slab's middle atoms, less the slab's r²SCAN+rVV10 Fermi level. The range is the span of those atoms' line-ups. That span is between single sites of a thin, relaxed slab, and isn't the mean's error. In 173 test designs the innermost atoms alone moved the mean by at most about 0.25 eV.", "bulk_HSE06_and_r2SCAN_edges_seconds_on_16_CPUs": 103, "crystals": ["ZrO₂ is indexed in P21/c, with a = 5.131 Å, b = 5.232 Å, c = 5.290 Å, β = 99.2°, as DFT relaxed it."], "structure_relaxed_by_PET_MAD": {"cell_angstrom": [[7.328, 0.0, 0.0], [-3.144, 6.743, 0.0], [0.0, 0.0, 26.111]], "elements": ["O", "O", "O", "O", "Zr", "Zr", "Zr", "Zr", "O", "O", "O", "O", "O", "O", "O", "O", "Zr", "Zr", "Zr", "Zr", "O", "O", "O", "O", "O", "O", "O", "O", "Zr", "Zr", "Zr", "Zr", "O", "O", "O", "O", "Cu", "Cu", "Cu", "Cu", "Cu", "Cu", "Cu", "Cu", "Cu", "Cu", "Cu", "Cu", "Cu", "Cu", "Cu", "Cu", "Cu", "Cu", "Cu", "Cu", "Cu", "Cu", "Cu", "Cu", "Cu", "Cu", "Cu", "Cu", "Cu", "Cu", "Cu", "Cu"], "positions_angstrom": [[3.321, 3.567, 5.5], [-1.075, 2.902, 5.769], [1.007, 5.459, 5.839], [-2.502, 6.27, 6.024], [2.987, 5.273, 6.437], [-0.751, 4.881, 6.503], [4.346, 2.312, 6.693], [0.361, 1.599, 6.773], [5.783, 0.697, 7.093], [2.43, 1.574, 7.156], [4.626, 4.116, 7.619], [0.308, 3.471, 7.751], [-0.534, 5.826, 8.326], [2.45, 5.175, 8.499], [0.43, 0.945, 8.73], [4.364, 1.859, 8.908], [2.452, 0.882, 9.282], [5.877, 0.402, 9.359], [0.571, 4.445, 9.516], [4.033, 3.972, 9.633], [2.161, 3.0, 10.008], [-1.293, 3.929, 10.238], [0.882, 6.386, 10.388], [3.851, 5.783, 10.549], [6.154, 1.388, 11.201], [1.857, 0.758, 11.29], [4.044, 3.335, 11.782], [0.664, 4.096, 11.848], [-1.243, 3.179, 12.224], [2.168, 2.604, 12.185], [4.146, 6.676, 12.372], [0.366, 6.249, 12.415], [-1.507, 5.394, 12.842], [2.334, 6.053, 13.012], [0.314, 1.838, 13.181], [3.296, 1.272, 13.322], [5.789, 2.862, 15.259], [9.388, 2.79, 15.315], [7.725, 4.453, 15.236], [5.81, 5.87, 14.965], [7.466, 1.14, 15.109], [3.944, 4.294, 15.165], [9.701, 6.102, 15.028], [11.167, 1.178, 15.173], [5.613, 1.045, 16.939], [9.233, 0.978, 16.936], [7.577, 2.743, 17.035], [5.896, 4.503, 17.022], [4.165, 6.141, 16.896], [11.236, 2.737, 17.045], [9.56, 4.504, 17.004], [7.86, 6.178, 16.939], [5.75, 2.761, 18.831], [9.414, 2.761, 18.831], [7.712, 4.447, 18.831], [6.01, 6.133, 18.831], [7.452, 1.075, 18.831], [4.048, 4.447, 18.831], [9.674, 6.133, 18.831], [11.116, 1.075, 18.831], [5.62, 1.075, 20.611], [9.284, 1.075, 20.611], [7.582, 2.761, 20.611], [5.88, 4.447, 20.611], [4.178, 6.133, 20.611], [11.246, 2.761, 20.611], [9.544, 4.447, 20.611], [7.842, 6.133, 20.611]]}, "structure_relaxed_by_DFT": {"cell_angstrom": [[7.328, 0.0, 0.0], [-3.144, 6.743, 0.0], [0.0, 0.0, 26.111]], "elements": ["O", "O", "O", "O", "Zr", "Zr", "Zr", "Zr", "O", "O", "O", "O", "O", "O", "O", "O", "Zr", "Zr", "Zr", "Zr", "O", "O", "O", "O", "O", "O", "O", "O", "Zr", "Zr", "Zr", "Zr", "O", "O", "O", "O", "Cu", "Cu", "Cu", "Cu", "Cu", "Cu", "Cu", "Cu", "Cu", "Cu", "Cu", "Cu", "Cu", "Cu", "Cu", "Cu", "Cu", "Cu", "Cu", "Cu", "Cu", "Cu", "Cu", "Cu", "Cu", "Cu", "Cu", "Cu", "Cu", "Cu", "Cu", "Cu"], "positions_angstrom": [[3.321, 3.567, 5.5], [-1.075, 2.902, 5.769], [1.007, 5.459, 5.839], [-2.502, 6.27, 6.024], [2.987, 5.273, 6.437], [-0.751, 4.881, 6.503], [4.346, 2.312, 6.693], [0.361, 1.599, 6.773], [5.783, 0.697, 7.093], [2.43, 1.574, 7.156], [4.626, 4.116, 7.619], [0.308, 3.471, 7.751], [-0.534, 5.826, 8.326], [2.45, 5.175, 8.499], [0.43, 0.945, 8.73], [4.364, 1.859, 8.908], [2.452, 0.882, 9.282], [5.877, 0.402, 9.359], [0.571, 4.445, 9.516], [4.036, 3.971, 9.648], [2.157, 2.999, 9.994], [-1.294, 3.933, 10.206], [0.882, 6.388, 10.37], [3.855, 5.78, 10.535], [6.168, 1.398, 11.16], [1.862, 0.754, 11.269], [4.051, 3.314, 11.757], [0.663, 4.096, 11.812], [-1.231, 3.178, 12.213], [2.172, 2.61, 12.186], [4.162, 6.678, 12.362], [0.359, 6.242, 12.413], [-1.518, 5.376, 12.812], [2.335, 6.095, 12.968], [0.306, 1.84, 13.15], [3.265, 1.259, 13.301], [5.773, 2.838, 15.222], [9.4, 2.815, 15.245], [7.712, 4.449, 15.182], [5.85, 5.929, 14.99], [7.46, 1.134, 15.082], [3.973, 4.33, 15.136], [9.668, 6.071, 14.977], [11.162, 1.17, 15.134], [5.603, 1.044, 16.889], [9.24, 1.012, 16.883], [7.577, 2.751, 16.969], [5.879, 4.481, 16.974], [4.156, 6.142, 16.845], [11.232, 2.745, 16.985], [9.548, 4.496, 16.951], [7.841, 6.17, 16.874], [5.74, 2.762, 18.754], [9.404, 2.762, 18.754], [7.702, 4.448, 18.754], [6.0, 6.134, 18.754], [7.442, 1.077, 18.754], [4.038, 4.448, 18.754], [9.664, 6.134, 18.754], [11.106, 1.077, 18.754], [5.61, 1.077, 20.535], [9.274, 1.077, 20.535], [7.572, 2.762, 20.535], [5.87, 4.448, 20.535], [4.168, 6.134, 20.535], [11.236, 2.762, 20.535], [9.534, 4.448, 20.535], [7.832, 6.134, 20.535]]}, "run_times": ["search of a film's placings with PET-MAD (68 atoms): 72 s on 16 vCPUs (AMD EPYC).", "r²SCAN+rVV10 relaxation of a slab, 5 runs (32 to 68 atoms): 34 to 144 s each on 16 vCPUs (AMD EPYC, Intel Xeon).", "r²SCAN+rVV10 levels of a slab (68 atoms): 72 s on 16 vCPUs (Intel Xeon)."]}